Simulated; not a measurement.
{"formula": "Ti5In2Al", "space_group": "I4/mmm", "property": "relaxed structure and formation energy", "method": {"name": "r²SCAN", "program": "dft", "known_error": "On alloys and other crystals with few anions or none in our tests, it missed measured formation enthalpies by 0.05 eV per atom and volumes by 1.5% on average. Its competing phases and elements may have used one too. Put on one zero, their energies agreed within 0.13 meV per atom in nine of ten, but about one magnetic run in fifty ended in another state."}, "notes": ["A learned potential took the relaxation's first steps, and DFT finished it. No distortion of lower symmetry was looked for, except any that an order of spins or orbitals brings, so the crystal may be unstable against one.", "The hull is built from a list of measured and predicted phases of these elements, in the same method. Most of those were relaxed by a learned potential and then loosely by DFT, which in a few left the potential's cell as it was.", "In our tests the cohesive energies of 22 transition metals missed by 0.4 eV per atom on average, and a compound carries its elements' errors in proportion.", "The states at the Fermi level are averaged over about 0.1 eV.", "A label such as Ti1 counts that element's sites, in the structure's order.", "The formation energy is relative to ω-Ti (lower in r²SCAN than its usual form), tetragonal In and fcc Al.", "Our list of phases has no other structure of this formula, so none was compared.", "r²SCAN can give a metal moments that are too large, or that the real one lacks, and can choose the wrong order."], "caution": "Some of these results are doubtful; see the notes after them.", "values": {"formation_energy_eV_per_atom": -0.27, "energy_above_hull_meV_per_atom": 11, "cohesive_energy_eV_per_atom": 4.25, "band_gap_eV": 0.0, "states_at_fermi_level_per_eV_per_atom": 0.83, "unenhanced_sommerfeld_coefficient_mJ_per_K2_per_mol_of_atoms": 1.95, "density_g_per_cm3": 5.72, "volume_Å3_per_atom": 18.0, "magnetic_order": "antiferromagnetic", "kind_of_order_is_decided_in_this_method": false, "net_moment_μB_per_formula_unit": 0.0, "dimensions_of_bonding": 3, "is_polar": false, "nearest_neighbours_Å": {"Ti–Al": 2.87, "Ti–Ti": 2.87, "In–In": 2.9}, "neighbours": {"Ti1": "8 Ti at 2.87 Å and 4 Al at 2.90 Å [cuboctahedron]", "Ti2": "6 Ti (2 at 2.87 and 4 at 2.90 Å), 2 Al at 2.87 Å and 4 In (2 at 3.05 and 2 at 3.07 Å) [cuboctahedron]", "In": "4 In at 2.90 Å and 8 Ti (4 at 3.05 and 4 at 3.07 Å) [cuboctahedron]", "Al": "12 Ti (8 at 2.87 and 4 at 2.90 Å) [cuboctahedron]"}, "lowest_mixture_of_other_formulas": [{"formula": "Ti2In", "space_group": "I4/mmm", "share_of_atoms": 0.75, "formation_energy_eV_per_atom": -0.227, "structure_is_from": "OQMD"}, {"formula": "TiAl", "space_group": "P4/mmm", "share_of_atoms": 0.25, "formation_energy_eV_per_atom": -0.444, "structure_is_from": "the Materials Project"}], "energy_above_that_mixture_meV_per_atom": 11}, "structure": {"cell": {"a": 4.103, "c": 17.107}, "sites": [["Ti", "2a", 0, 0, 0], ["Ti", "8g", 0, 0.5, 0.1174], ["In", "4e", 0, 0, 0.2493], ["Al", "2b", 0, 0, 0.5]], "relaxed_in": "r²SCAN", "before_relaxation": {"source": "a calculated one from the Alexandria database", "space_group": "I4/mmm", "cell": {"a": 4.096, "c": 17.106}, "sites": [["Ti", "2a", 0, 0, 0], ["Ti", "8g", 0, 0.5, 0.1159], ["In", "4e", 0, 0, 0.2493], ["Al", "2b", 0, 0, 0.5]]}}, "notes_on_the_results": {"notes": ["The relaxed crystal is itself among the listed phases, one from Alexandria.", "The magnetic order is undecided, since the lowest states are too close to rank with confidence."]}, "run_times": {"relaxation_and_ground_state": ["The learned potential PET-MAD, first guess at the structure, which DFT may not use (8 atoms): 17 s on 4 vCPUs (AMD EPYC).", "r²SCAN single point, 6 runs (8 atoms, spin-polarised): from 25 s (64 k-points) to 9.7 min (400 k-points, light settings) on 4 vCPUs, summing to 26 min.", "r²SCAN single point, 2 runs (16 atoms, 196 k-points, spin-polarised, light settings): 16 to 66 s each on 16 vCPUs (AMD EPYC).", "r²SCAN relaxation (8 atoms, 243 k-points, spin-polarised, 5 steps): 26 s on 4 vCPUs (AMD EPYC).", "r²SCAN single point, 8 runs: from 6 s (8 atoms, 400 k-points, light settings) to 47 s (16 atoms, 200 k-points, spin-polarised, light settings) on 4 vCPUs, summing to 3.5 min.", "r²SCAN single point, 3 runs (16 atoms, spin-polarised, light settings): from 9 s to 12 s (both of those: 200 k-points) on 16 vCPUs, summing to 32 s.", "r²SCAN single point with band energies (16 atoms, 288 k-points, bands at 103 k-points, spin-polarised): 28 s on 16 vCPUs (AMD EPYC).", "Together these used 2.6 vCPU-hours."]}}